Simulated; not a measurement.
{"title": "Diffusion of Ir through CsCl-type RuSi, by Si vacancies", "series": ["Guests in CsCl-type RuSi, on the Si site", "Ir in silicides, on a non-metal's site"], "method": "Plane-wave PAW DFT in our DFT code, in a neutral periodic cell of the ideal crystal, of fixed size, at 0 K, with no zero-point energy or spin–orbit coupling. The learned potential PET-OMat-S 1.0 proposed starting structures, and gives none of the values. r²SCAN relaxed them with quicker settings: a 2×2×2 k-mesh, a smearing of 0.2 eV, coarser grids, larger cores for a host's late metals, and plane waves that fade out around 390 eV. r²SCAN's energies are single points at those structures, on a 6×6×6 mesh (interpolated from a coarser one) with that cutoff at 570 eV and a search for lower electronic and magnetic states, and are extrapolated from a smearing of 0.1 eV to none. PBEsol, RPBE and optB86b-vdW gave single points on the coarse mesh, with spin only where r²SCAN has moments and with those structures stretched to each one's own lattice, and take r²SCAN's correction for the mesh.", "search": "The potential found 14 forms and tried 66 paths between them. r²SCAN then made 14 relaxations, screened the saddles that could matter by single points, and made 4 climbing-image elastic bands, from bent starts. No saddle's vibrations were calculated. The search allows one vacancy, within 5.3 Å of the guest, and at most one host atom on a wrong site, so it leaves out clusters of vacancies. This is diffusion through the perfect lattice, while in a real film grain boundaries are often much faster.", "definitions": "The migration barrier is the highest saddle of the lowest path found on which the guest can travel without end, over the defect's lowest form. The pair has to travel as a whole, so the vacancy must also get round the guest, or leave it and come back. A binding energy is positive where the two attract. The activation energies are the highest saddle over the lone guest on its site, with and without the cost of making the vacancy, and hold at low temperature while few guests are paired. But where a vacancy costs less than the binding energy, most guests on these sites are paired in equilibrium, so the one with equilibrium vacancies counts from the pair, and equals the migration barrier. Clusters aren't allowed for. A guest that prefers another sort of site has to pay that difference too. A removed host atom goes to a reservoir at either of two limits. Each is where the host meets that pure element (hexagonal close-packed Ru; diamond-cubic Si) or, if that comes first, where the other element's vacancies cost nothing. Each method has its own limits, which are named as in r²SCAN. These are outer bounds, which ignore antisites, the host's other compounds and any that the guest would form. A relaxation volume is by how much the defect would swell a free crystal, and directions are on the conventional cell's three axes.", "known_errors": "Against measurements, the main method's activation energies with equilibrium vacancies, taken at a pure element's chemical potential or midway between the two and not at these records' narrower limits, were 51% off on average (2.25 eV, and at worst 101% too high, for Mo in MoSi₂) for 10 cases in TiC, ZrC, NbC, NiAl, MoSi₂, TiSi₂, CoSi₂ and TiN, and 9 were too high. That misses our mark for the values. The other functionals erred alike. The cell's size and the search's limits explain a part. The rest, which wasn't tested, is probably that real samples are off stoichiometry, and diffuse by clusters of defects or along boundaries. So diffusion in a real film may be many decades faster. The barrier wasn't checked apart from the other terms. In tests, a final mesh 1.6 times as dense moved 9 barriers by 0.01 eV on average (0.4% of their size, and 0.03 eV at most), and 21 vacancies' formation energies by 0.03 eV on average (1.4% of their size, and 0.13 eV at most). Cells of twice the size moved 14 barriers by 0.09 eV on average (3.0% of their size, and 0.39 eV at most), and 12 vacancies' formation energies by 0.07 eV on average (2.3% of their size, and 0.29 eV at most). VASP in our DFT code's place moved 7 barriers by 0.01 eV on average (0.3% of their size, and 0.02 eV at most), and 4 vacancies' formation energies by 0.01 eV on average (0.3% of their size, and 0.02 eV at most). The search can miss a lower path or form. Of 53 routes that a test searched again, twice as hard and with other potentials, 4 ended with a saddle or a resting form over 0.1 eV lower, and 2 with one that much higher, by up to 23% of the barrier. Binding energies are less sure in proportion. The denser mesh moved 7 of them by 0.03 eV on average (9% of their size, and 0.06 eV at most), and the larger cells moved 10 by 0.04 eV (10%, and 0.14 eV at most).", "doubts": ["Some of these results are doubtful; see the notes after them."], "host": {"name": "CsCl-type RuSi", "structure": "CsCl type", "space_group": "Pm-3m (221)", "r²SCAN lattice constants, Å": [2.914, 2.914, 2.914], "r²SCAN bulk modulus, GPa": 279, "supercell": "108 sites, at least 12.36 Å from their images", "formation energy, eV per atom": {"r²SCAN": -0.65, "PBEsol": -0.71, "RPBE": -0.6, "optB86b-vdW": -0.59}, "r²SCAN mean Bader charges, e": {"Ru": -0.78, "Si": 0.78}, "r²SCAN chemical potentials, in eV from the pure elements'": {"Si-rich": {"Ru": -1.3, "Si": 0.0}}}, "values": {"migration barrier, eV": {"r²SCAN": 1.99, "PBEsol": 1.83, "RPBE": 1.68, "optB86b-vdW": 1.67}, "vacancy's formation energy, eV": {"against pure Si": {"PBEsol": 0.92, "RPBE": 0.47, "optB86b-vdW": 0.6}, "Ru-rich (where Si vacancies cost nothing)": {"r²SCAN": 0.0, "PBEsol": 0.0, "RPBE": 0.0, "optB86b-vdW": 0.0}, "Si-rich": {"PBEsol": 0.92, "RPBE": 0.47, "optB86b-vdW": 0.6}}, "activation energy with equilibrium vacancies, eV": {"Ru-rich (where Si vacancies cost nothing)": {"r²SCAN": 1.99, "PBEsol": 1.83, "RPBE": 1.68, "optB86b-vdW": 1.67}, "Si-rich": {"r²SCAN": 2.17, "PBEsol": 2.64, "RPBE": 1.99, "optB86b-vdW": 2.12}}, "binding energy of the lowest pair, eV": {"r²SCAN": 0.09, "PBEsol": 0.11, "RPBE": 0.15, "optB86b-vdW": 0.15}, "activation energy at a fixed concentration of vacancies, eV": {"r²SCAN": 1.9, "PBEsol": 1.72, "RPBE": 1.52, "optB86b-vdW": 1.52}, "r²SCAN binding energy of a pair 5.05 Å apart, eV": 0.02, "the path's highest hop that moves the guest": {"in which": "the guest moves 1.84 Å", "its top over the lowest pair, eV": {"r²SCAN": 1.7, "PBEsol": 1.64, "RPBE": 1.44, "optB86b-vdW": 1.43}}, "directions": "That barrier is for travel in all three dimensions."}, "rates": {"about": "Each is log₁₀ of a rate in s⁻¹, as ν exp(−E/kT) with that functional's energy. ν is 4.9 THz, the frequency in a sine-shaped well of the limiting hop's r²SCAN height, length and mass. That leaves out the entropy and the number of equivalent hops, which can add two or more decades, and an error of 0.1 eV is 0.75 decades at 400 °C.", "one pair's passages over the highest saddle": {"100 °C": {"r²SCAN": -14.2, "PBEsol": -12.0, "RPBE": -9.9, "optB86b-vdW": -9.9}, "400 °C": {"r²SCAN": -2.2, "PBEsol": -1.0, "RPBE": 0.1, "optB86b-vdW": 0.2}, "800 °C": {"r²SCAN": 3.3, "PBEsol": 4.1, "RPBE": 4.8, "optB86b-vdW": 4.8}}}, "the lowest form, in r²SCAN": {"form": "The guest is on a site of Si, 0.02 Å from its centre. Empty site: Si (4.1 Å from the guest).", "guest's nearest atoms' distances, Å": {"Ru": [2.57, 2.57, 2.59, 2.59, 2.59, 2.59, 2.6, 2.6], "Si": [2.86, 2.86, 2.87, 2.87, 2.9, 2.9]}, "guest's Bader charge, e": -0.43, "guest's Bader volume, Å³": 14.7, "guest's moment, μB": 0.0, "relaxation volume, Å³": -1.2, "atoms around the guest (x y z from it, Å)": "Ru 1.45 -1.56 1.45; Ru 1.45 1.56 1.45; Ru 1.48 1.49 -1.52; Ru 1.48 -1.49 -1.52; Ru -1.51 -1.49 1.49; Ru -1.51 1.49 1.49; Ru -1.51 1.49 -1.51; Ru -1.51 -1.49 -1.51; Si 0.09 0.00 2.86; Si 2.86 0.00 0.09; Si 0.00 2.87 0.00; Si 0.00 -2.87 0.00; Si -0.01 0.00 -2.90; Si -2.90 0.00 -0.01"}, "the highest saddle, in r²SCAN": {"on a hop in which": "an atom of Ru moves 1.96 Å", "that atom's nearest atoms' distances, Å": {"Si": [2.37, 2.4, 2.44, 2.92, 3.07], "Ru": [2.56, 2.6, 2.76], "Ir": [2.67]}, "guest's nearest atoms' distances, Å": {"Si": [2.48, 2.53, 2.56], "Ru": [2.57, 2.57, 2.58, 2.67, 2.78, 2.79, 2.8, 3.14]}, "guest's Bader charge, e": -0.65, "guest's Bader volume, Å³": 16.4, "guest's moment, μB": 0.0, "relaxation volume, Å³": 0.5, "atoms around the guest (x y z from it, Å)": "Si -0.29 -2.45 -0.28; Si 2.50 0.29 -0.31; Si -0.36 0.31 2.51; Ru 1.15 -1.15 -1.98; Ru -1.98 -1.14 1.16; Ru 1.11 2.05 1.11; Ru 1.82 -0.51 1.89; Ru 1.12 1.79 -1.82; Ru -1.81 -1.12 -1.80; Ru -1.82 1.80 1.13; Ru -1.82 1.80 -1.81; Si -0.36 3.22 -0.35; Si -0.36 0.35 -3.22; Si -3.23 0.35 -0.35"}, "path": {"about": "Energies here are r²SCAN's with the quicker settings, over form A, which is the lowest with the final ones. These hops can be repeated without end, and each round advances the guest by 4.12 Å along [0 1 -1] on average.", "forms": {"A": {"energy, eV": 0.0, "form": "The guest is on a site of Si, 0.02 Å from its centre. Empty site: Si (4.1 Å from the guest)."}, "B": {"energy, eV": 0.16, "form": "The guest is on a site of Si, 0.08 Å from its centre. Empty site: Si (2.8 Å from the guest)."}, "C": {"energy, eV": 1.17, "form": "The guest lies off the sites, 0.71 Å from the nearest. Empty or shared sites: Si (0.7 Å from the guest), Ru (1.8 Å from the guest). An atom of Ru (2.9 Å from the guest) stands on a site of Si."}, "D": {"energy, eV": 0.21, "form": "The guest is on a site of Ru, 0.1 Å from its centre. Empty or shared site: Si (2.5 Å from the guest). An atom of Ru (2.6 Å from the guest) stands on a site of Si."}, "E": {"energy, eV": 0.47, "form": "The guest is on a site of Ru, 0.1 Å from its centre. Empty or shared site: Si (2.6 Å from the guest). An atom of Ru (2.6 Å from the guest) stands on a site of Si."}}, "hops": [{"from": "A", "to": "B", "in which": "an atom of Si moves 2.73 Å", "top, eV": 1.44}, {"from": "B", "to": "A", "in which": "an atom of Si moves 2.73 Å", "top, eV": 1.44}, {"from": "A", "to": "C", "in which": "an atom of Ru moves 1.96 Å", "top, eV": 1.97}, {"from": "C", "to": "D", "in which": "the guest moves 1.84 Å", "top, eV": 1.73}, {"from": "D", "to": "E", "in which": "an atom of Si moves 2.77 Å", "top, eV": 1.67}, {"from": "E", "to": "D", "in which": "an atom of Si moves 2.77 Å", "top, eV": 1.67}, {"from": "D", "to": "C", "in which": "the guest moves 1.84 Å", "top, eV": 1.73}, {"from": "C", "to": "A", "in which": "an atom of Ru moves 1.96 Å", "top, eV": 1.97}]}, "notes_on_the_results": {"doubts": ["A host atom's hop limits the path, and atoms can take wrong sites well under its top. Cycles with two host atoms on wrong sites weren't tried, so the barrier is an upper bound."]}, "run_times": ["r²SCAN relaxation of the perfect supercell, in our DFT code (108 atoms): 90 s on 16 vCPUs (Intel Xeon).", "r²SCAN single points at the full cutoff, on the fine mesh with a search for lower electronic states, and on the coarse mesh, in our DFT code, 8 runs (107 to 108 atoms): 50 to 102 s each on one H100.", "single points in PBEsol, RPBE, optB86b-vdW, in our DFT code, 4 runs (107 to 108 atoms): 10 to 35 s each on one H100.", "relaxations of a reference crystal or molecule in each functional, in our DFT code, 8 runs (1 to 8 atoms): 6 to 31 s each on 8 vCPUs (AMD EPYC, AMD EPYC 9755).", "a search for forms and paths with the learned potential PET-OMat-S 1.0, which only proposes structures (107 atoms): 466 s on 8 vCPUs (AMD EPYC).", "a stretch of the search for the lowest path, which is many r²SCAN relaxations and elastic bands, in our DFT code (107 atoms): 94 s on one H100.", "a search for single sites' forms with the learned potential PET-OMat-S 1.0, which only proposes structures, 2 runs (107 to 108 atoms): 60 to 144 s each on 4 vCPUs (AMD EPYC, Intel Xeon).", "r²SCAN relaxations of one site, in our DFT code, 2 runs (107 to 108 atoms): 81 to 117 s each on 8 vCPUs (AMD EPYC, AMD EPYC 9755)."]}